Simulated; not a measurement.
{"formula": "K2CeUN4", "space_group": "P2/m", "property": "orbital make-up of the electronic states", "method": {"name": "r²SCAN, with Löwdin's projections of the states", "program": "our DFT code", "known_error": "In our tests on 61 crystals, our DFT code and VASP agreed within 0.05 eV on a centre and 1 point on a share nine times in ten, but another choice of orbitals often changes a share by 10 to 60% of itself, and typically moves a centre by 0.1 eV, or by 0.3 for an early metal's d and 0.7 for a metal's p."}, "notes": ["Our DFT code projects the states on free atoms' orbitals, made orthogonal by Löwdin's method, and our own script averages over energy, so counts and shares are approximate.", "A shell's centre is the mean energy of the middle 80% of its filled states, over all its element's atoms, and its marks are the means around their 10% and 90% points. Its count includes its share of the bonds, so a formally empty shell has one too.", "What a shell has below the lowest energy that is counted, as in the 2s bands of N, O and F, is left out, so its count can be short.", "Energies are from the valence-band top, and states are counted down to −12 eV, or −17 for K 3p. A shell may have gaps between its marks, so its centre is a mean and needn't be a level. Weight in a distant band can pull a mark far out, and the centre too.", "In reality the 5f states of U are much changed by spin–orbit coupling and by correlation, which are left out, so their figures are only a rough guide.", "The shares of the highest filled and the lowest empty state are means over any states that are degenerate with them. Those within 0.3 eV can differ, since a flatter band nearby can outweigh that state.", "The rest of the states lies in shells that aren't named, such as most elements' outer s, or in no orbital, as between the atoms. Most metals' empty p shells aren't projected on, so their neighbours' counts and shares take in part of that weight.", "The d shells of Ce and U are wide enough to take in part of the neighbours' states, so their weight in the filled states can be too high.", "These states are calculated without spin–orbit coupling, which would split Ce 4f.", "The remaining notes are on the crystal's structure and ground state.", "In our tests against measurement, r²SCAN bound U₂N₃ too strongly, by 0.12 to 0.15 eV per atom, though it had UN's formation energy right.", "The gap in r²SCAN is typically 20 to 30% too narrow, by our tests.", "With spin–orbit coupling a gap in r²SCAN is usually too narrow, so it needn't be nearer the real one than the gap without."], "values": {"filled_shells": {"K 3p": {"electrons_per_atom": 6.0, "centre_eV": -14.17, "lower_mark_eV": -14.7, "upper_mark_eV": -13.6}, "Ce 5d": {"electrons_per_atom": 1.7, "centre_eV": -2.25, "lower_mark_eV": -6.4, "upper_mark_eV": -0.9}, "Ce 4f": {"electrons_per_atom": 1.0, "centre_eV": -0.94, "lower_mark_eV": -2.3, "upper_mark_eV": -0.3}, "U 6d": {"electrons_per_atom": 2.0, "centre_eV": -2.52, "lower_mark_eV": -4.3, "upper_mark_eV": -1.2}, "U 5f": {"electrons_per_atom": 2.6, "centre_eV": -1.3, "lower_mark_eV": -3.2, "upper_mark_eV": -0.6}, "N 2p": {"electrons_per_atom": 3.9, "centre_eV": -1.73, "lower_mark_eV": -3.0, "upper_mark_eV": -0.6}}, "shares_within_0.3_eV_of_the_valence_band_top_percent": {"N 2p": 65, "Ce 4f": 16, "U 5f": 9, "Ce 5d": 2, "U 6d": 1, "the rest": 8}, "shares_within_0.3_eV_of_the_conduction_band_bottom_percent": {"Ce 4f": 65, "U 5f": 29, "Ce 5d": 1, "N 2p": 1, "the rest": 3}, "shares_of_the_highest_filled_state_percent": {"N 2p": 66, "U 5f": 12, "Ce 4f": 11, "the rest": 11}, "shares_of_the_lowest_empty_state_percent": {"Ce 4f": 56, "U 5f": 39, "the rest": 5}}, "structure": {"cell": {"a": 6.127, "b": 3.595, "c": 6.648, "beta": 107.46}, "sites": [["K", "1a", 0, 0, 0], ["K", "1e", 0.5, 0.5, 0], ["Ce", "1f", 0, 0.5, 0.5], ["U", "1g", 0.5, 0, 0.5], ["N", "2m", 0.2513, 0, 0.6606], ["N", "2n", 0.2931, 0.5, 0.3365]], "relaxed_in": "r²SCAN", "starting_structure": "a calculated one from the Alexandria database"}, "ground_state": {"method": "r²SCAN", "program": "our DFT code", "energy_above_hull_meV_per_atom": 0, "magnetic_order": "none"}, "notes_on_the_results": {"notes": ["The highest energy at which K 3p holds most of the states is −13.63 eV, and the next band begins 0.05 eV above that."]}, "run_times": {"this_property": ["Our DFT code, r²SCAN single point with density of states (8 atoms, 140 k-points, 1,440-point k-mesh for the density of states): 15 s on 16 vCPUs (AMD EPYC)."]}}